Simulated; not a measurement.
{"formula": "YCrO4", "space_group": "P2_1/c", "property": "effective masses", "method": {"name": "r²SCAN+U without spin–orbit coupling or phonons, as the bare bands' conductivity masses, averaged over each edge's carriers at 300 K", "program": "The DFT code and BoltzTraP2 26.3.1"}, "notes": ["A carrier's mass is the harmonic mean over directions.", "The distance to the next band is the least at one k-point, among the states within 0.1 eV of the edge.", "A density-of-states mass is that of one band with both spins which would hold as many carriers.", "The moments are held in their order, which a real crystal may have lost at 300 K. Another order, even of nearly the same energy, can halve or double a heavy mass.", "These masses can depend strongly on the U, and with the same U two codes differed by a quarter in one of our tests. Real carriers in such a crystal may hop as small polarons, which are left out.", "Coordinates of k are in the reciprocal axes of the conventional cell.", "The remaining notes are on the crystal's structure and ground state.", "r²SCAN+U can choose the wrong magnetic order, or give one to a crystal that really has none."], "caution": "Some of these results are doubtful; see the notes after them.", "values": {"electron_mass_mₑ": 5.1, "electron_masses_by_direction_mₑ": {"at 8° from c": 3.1, "along b": 4.7, "at 8° from the normal to the bc plane": 16}, "electron_density_of_states_mass_mₑ": 7.2, "effective_density_of_conduction_states_at_300_K_per_cm3": 4.8e+20, "conduction_bottom_at": "near k = (0.09, 0.46, 0.05)", "distance_to_the_next_conduction_band_of_its_spin_eV": 0.0, "distance_to_the_conduction_bottom_of_the_other_spin_eV": 0.91, "hole_mass_mₑ": 3.7, "hole_masses_by_direction_mₑ": {"at 4° from a": 2.1, "along b": 4.1, "at 4° from the normal to the ab plane": 11}, "hole_density_of_states_mass_mₑ": 5.6, "effective_density_of_valence_states_at_300_K_per_cm3": 3.3e+20, "valence_top_at": "near k = (0.5, 0.39, −0.17)", "distance_to_the_next_valence_band_of_its_spin_eV": 0.0, "distance_to_the_valence_top_of_the_other_spin_eV": 1.88}, "structure": {"cell": {"a": 6.537, "b": 6.941, "c": 7.992, "beta": 125.89}, "sites": [["Y", "4e", 0.1909, 0.1484, 0.2778], ["Cr", "4e", 0.3117, 0.6616, 0.1992], ["O", "4e", 0.1153, 0.6489, 0.6], ["O", "4e", 0.1622, 0.0071, 0.748], ["O", "4e", 0.356, 0.6068, 0.0163], ["O", "4e", 0.3804, 0.2071, 0.1071]], "relaxed_in": "r²SCAN+U (U = 1 eV on Cr)", "starting_structure": "a guess, made by putting other elements into another crystal's structure, and relaxing or resizing it with learned potentials"}, "ground_state": {"method": "r²SCAN+U", "program": "dft", "energy_above_hull_meV_per_atom": 59, "magnetic_order": "ferromagnetic"}, "notes_on_the_results": {"notes": ["The gap of these bands, 0.53 eV, is well under HSE06's, 2.24, but HSE06 can overstate the gaps of such compounds, so either may be the nearer.", "The real crystal may be a metal, without these band edges.", "The remaining notes are on the crystal's structure and ground state.", "The crystal lies 59 meV per atom above another structure of this formula, a measured one (COD 1008143) in space group I4_1/amd.", "In our tests on oxides of tetravalent or pentavalent Cr, so narrow a gap in r²SCAN with a U was typically a quarter of HSE06's. So it may be several times too narrow, though the only one that we could set against measurement was too wide."], "on_the_method": {"known_error": "We have no test on magnets or on bands as narrow as its electrons' and holes', whose masses depend strongly on the functional and the U, and whose real carriers often hop as small polarons."}}, "run_times": {"this_property": ["r²SCAN+U single point with band energies, 6 runs (24 atoms, 192 k-points, spin-polarised): from 53 s to 2.3 min (both of those: bands at 320 k-points) on 16 vCPUs, summing to 8.2 min.", "BoltzTraP2, band interpolation and Boltzmann transport (24 atoms, 8 bands, 545 irreducible k-points): 7 s on 4 vCPUs (AMD EPYC).", "Together these used 2.2 vCPU-hours."]}}